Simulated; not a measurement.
{"material": "amorphous SiO₂/largely crystalline HfO₂ with an oxide layer of Ce", "family": "dipole layers between amorphous silica and largely crystalline hafnia", "design": {"dopant": "Ce", "codopant": null, "share": 50}, "added_cations_1e14_per_cm2": {"Ce": 7.26}, "method": "Learned potentials made this structure. NEP89 quenched the two films, and PET-MAD relaxed them, and then, with every mass set to 25 u, melted the middle of the stack at 5000 K, held it at 3200 K for 4.5 ps, cooled it to 1400 K in 9 ps and then to 100 K, and relaxed it. r²SCAN at 500 eV (PAW, Γ point, dipole correction) then relaxed it for up to 12 steps, towards 0.12 eV/Å. Atoms tagged 0 stayed where the potentials put them, and those tagged 2 moved as one body. The undoped stacks' and crystalline oxides' values were calculated beforehand in the DFT code, with the same PAW files. A threshold shift is the vacuum step of a blank, which is the same stack with a layer of HfO₂, less this stack's.", "check_against_measurements": "This method missed its check: for six elements, differences between mean shifts were 0.32 V off, where 0.25 was allowed and predicting no change gives 0.44. That supports a large change's direction, and not its size. The other quantities are unchecked. No measured shift was compared for Ce.", "limits": "There is no silicon channel, gate metal or fixed charge, and the layer was put at the interface by hand. The potentials have no explicit long-range electrostatics. PET-MAD's energies favour large dipoles more than r²SCAN's do, so it probably exaggerates differences between layers. The slab's free faces can set its gap. The melt's height is fixed by an assumed volume for each oxide, which the added thickness mostly repeats.", "note": "This is one small glass. Its step scatters from glass to glass by 0.6 to 1.2 V, depending on the layer, so only the mean of many is a prediction. A state's shares are as the DFT code divides it among the atoms, and another division would give other shares.", "zero_of_the_shifts": "The blank only adds HfO₂ to HfO₂, which should shift nothing, yet its vacuum step lies 0.26 ± 0.05 V from that of the stack with no layer, for an unknown cause. So the zero of these shifts is unsure by about that much, and those from the blank were mostly more negative than the measured ones.", "threshold_shift_of_all_cells_V": {"mean": -0.481, "standard_error": 0.057, "cells": 124, "mean_from_the_stack_with_no_layer": -0.22}, "r2SCAN": {"vacuum_step_hafnia_less_silica_eV": -0.586, "slab_gap_eV": 1.415, "highest_filled_state_shares": {"O": 0.95, "Si": 0.0, "Hf": 0.04, "Ce": 0.01}, "lowest_empty_state_shares": {"O": 0.04, "Si": 0.0, "Hf": 0.0, "Ce": 0.96}, "threshold_shift_V": -1.255, "largest_force_left_eV_per_angstrom": 0.608, "dopants": {"Ce": {"effective_coordination_number": 4.9, "oxygen_bond_angstrom": 2.215, "share_of_its_oxygens_on_Si": 0.3, "share_of_its_oxygens_on_Hf": 0.52}}, "Si_O_Si_bridges": 43, "oxygens_on_one_Si": 11, "O_O_bonds": 0}, "structure_from_the_learned_potentials": {"cell_angstrom": [10.5, 10.5, 30.0], "elements": "O Si O Si O O Si Si O Si O Si O O O O Si O O O O Si Si O O O Si O O O O O Si O O O O Si O O O O Si O O Si Si Si O O O Si O O Si O O O O O O Si Si O O O O O Si Si Si Si O Hf O O Hf O O O Hf Hf O O O Hf O Hf O Hf O O Hf O O O O Hf O O O O O Hf Hf O O Hf Hf O O Hf Hf O Hf O O Hf O O O O O O O O Hf O Hf O Hf O O O O O O Hf O O O Hf Hf Hf Ce Ce O Ce O Ce O O O O O O O O Ce O O Ce Ce O Ce O O O", "tags": "001110000111110001010111100110010101011101101011111100110110000000000011112222222112121111212222121111112121222222222121111222211122121211112111111111111111111111111111", "positions_angstrom": [[10.264, 2.8, 5.59], [2.263, 7.018, 7.135], [0.767, 4.303, 12.66], [8.542, 7.126, 12.307], [3.915, 8.293, 10.803], [3.798, 2.827, 8.38], [10.419, 5.594, 7.63], [8.931, 3.667, 6.099], [3.517, 6.931, 6.132], [3.739, 5.175, 12.653], [4.147, 1.139, 10.101], [3.676, 2.665, 9.936], [9.75, 1.325, 15.953], [5.607, 10.038, 11.216], [2.628, 7.058, 8.715], [5.298, 7.05, 7.956], [6.586, 6.3, 8.548], [2.513, 7.922, 19.023], [7.691, 7.498, 8.613], [8.782, 6.576, 10.774], [1.378, 5.684, 6.952], [1.463, 0.233, 12.592], [2.606, 4.646, 15.498], [9.193, 2.497, 10.088], [0.505, 10.43, 11.252], [4.754, 1.205, 6.438], [3.985, 2.627, 6.775], [6.808, 1.503, 9.978], [0.426, 10.211, 13.732], [5.816, 10.239, 8.409], [1.142, 0.468, 6.221], [3.343, 5.502, 14.199], [9.658, 3.0, 8.66], [4.867, 8.926, 13.39], [2.437, 2.69, 6.227], [2.981, 10.341, 12.247], [10.167, 6.987, 8.407], [5.996, 4.542, 11.078], [4.796, 3.688, 10.471], [2.048, 3.153, 15.189], [7.506, 3.908, 5.313], [1.333, 8.05, 10.6], [5.605, 0.44, 9.886], [3.308, 9.922, 7.531], [1.352, 1.85, 12.763], [5.055, 7.336, 6.368], [0.546, 9.355, 10.034], [9.039, 7.478, 9.465], [6.337, 5.716, 10.033], [8.316, 3.252, 14.725], [9.458, 8.984, 9.918], [1.826, 3.25, 12.071], [1.452, 8.335, 6.627], [1.031, 9.946, 8.627], [2.753, 7.292, 10.344], [2.171, 2.945, 10.488], [5.306, 8.948, 6.145], [2.933, 6.031, 11.447], [5.371, 5.244, 12.447], [5.923, 6.235, 5.503], [10.247, 4.506, 8.813], [1.723, 9.815, 7.205], [6.281, 4.722, 6.074], [6.855, 5.044, 7.563], [4.933, 3.802, 6.146], [8.547, 2.899, 7.482], [9.44, 5.187, 6.409], [0.447, 2.175, 8.075], [0.943, 2.064, 6.506], [4.836, 10.209, 7.103], [4.304, 9.378, 11.977], [7.884, 2.172, 10.98], [8.39, 9.948, 14.491], [2.394, 6.671, 20.653], [0.679, 6.393, 24.624], [0.674, 8.835, 24.685], [9.428, 2.447, 24.262], [2.425, 6.442, 22.665], [4.174, 6.392, 24.622], [2.426, 1.195, 22.681], [2.425, 7.688, 24.254], [9.067, 9.885, 12.689], [8.249, 5.657, 16.431], [9.425, 9.167, 22.872], [10.061, 7.608, 18.68], [5.928, 2.447, 24.263], [3.476, 4.796, 16.829], [5.917, 1.389, 20.534], [0.807, 5.35, 20.988], [5.945, 6.604, 20.461], [5.922, 6.446, 22.664], [8.054, 9.434, 17.131], [0.678, 5.03, 23.147], [2.426, 3.913, 22.866], [7.677, 8.835, 24.687], [0.676, 3.592, 24.681], [6.135, 3.552, 16.23], [9.426, 7.691, 24.255], [2.586, 2.614, 18.599], [4.031, 5.341, 20.651], [4.232, 0.045, 21.068], [4.215, 2.549, 20.591], [5.822, 10.484, 19.016], [9.582, 6.553, 20.51], [4.176, 10.282, 23.163], [4.217, 7.83, 20.989], [9.429, 6.443, 22.668], [4.165, 9.173, 19.527], [7.677, 10.283, 23.165], [5.928, 3.918, 22.868], [7.677, 1.15, 24.64], [2.426, 2.445, 24.263], [0.676, 10.282, 23.164], [9.43, 3.913, 22.864], [7.679, 5.029, 23.144], [0.679, 1.148, 24.64], [4.174, 8.833, 24.683], [9.337, 1.251, 20.559], [4.177, 1.147, 24.639], [0.733, 0.039, 21.072], [8.827, 2.251, 18.596], [6.173, 2.598, 18.786], [10.419, 3.76, 16.791], [5.927, 9.171, 22.876], [7.68, 3.592, 24.678], [5.927, 1.199, 22.681], [5.925, 7.689, 24.254], [6.026, 0.504, 15.731], [9.761, 9.691, 16.085], [7.525, 10.48, 20.978], [4.176, 5.029, 23.146], [2.425, 9.168, 22.872], [7.676, 5.267, 21.058], [9.427, 1.194, 22.682], [7.808, 7.701, 20.387], [7.674, 6.395, 24.618], [6.133, 7.043, 15.285], [2.444, 1.491, 20.5], [9.33, 5.116, 19.059], [0.544, 2.278, 20.066], [4.175, 3.59, 24.679], [0.793, 9.245, 19.364], [7.495, 9.268, 19.126], [7.73, 3.923, 19.443], [10.366, 3.09, 14.607], [1.017, 6.949, 13.773], [3.326, 3.619, 12.574], [10.08, 6.07, 17.125], [1.223, 5.542, 15.54], [6.343, 9.002, 14.904], [8.355, 1.173, 12.131], [5.76, 7.986, 18.932], [0.673, 7.87, 20.907], [9.388, 10.14, 19.367], [7.691, 2.545, 20.914], [8.33, 5.941, 13.341], [6.146, 5.193, 19.003], [7.577, 8.435, 12.455], [4.318, 3.894, 18.654], [0.638, 10.168, 17.436], [2.377, 8.126, 13.596], [0.532, 2.051, 17.777], [7.291, 1.851, 16.552], [10.307, 7.83, 15.593], [6.923, 5.089, 14.905], [2.531, 10.481, 19.195], [7.232, 3.588, 11.492], [9.941, 7.968, 12.553]]}, "structure_after_r2SCAN": {"cell_angstrom": [10.5, 10.5, 30.0], "elements": "O Si O Si O O Si Si O Si O Si O O O O Si O O O O Si Si O O O Si O O O O O Si O O O O Si O O O O Si O O Si Si Si O O O Si O O Si O O O O O O Si Si O O O O O Si Si Si Si O Hf O O Hf O O O Hf Hf O O O Hf O Hf O Hf O O Hf O O O O Hf O O O O O Hf Hf O O Hf Hf O O Hf Hf O Hf O O Hf O O O O O O O O Hf O Hf O Hf O O O O O O Hf O O O Hf Hf Hf Ce Ce O Ce O Ce O O O O O O O O Ce O O Ce Ce O Ce O O O", "tags": "001110000111110001010111100110010101011101101011111100110110000000000011112222222112121111212222121111112121222222222121111222211122121211112111111111111111111111111111", "positions_angstrom": [[10.264, 2.8, 5.59], [2.263, 7.018, 7.135], [0.717, 4.384, 12.519], [8.728, 7.019, 12.37], [3.987, 8.408, 10.695], [3.798, 2.827, 8.38], [10.419, 5.594, 7.63], [8.931, 3.667, 6.099], [3.517, 6.931, 6.132], [3.786, 5.27, 12.588], [4.159, 1.095, 10.035], [3.709, 2.621, 9.932], [10.294, 1.731, 15.566], [5.63, 9.996, 11.24], [2.628, 7.058, 8.715], [5.298, 7.05, 7.956], [6.586, 6.3, 8.548], [3.127, 8.311, 18.818], [7.691, 7.498, 8.613], [8.863, 6.583, 10.793], [1.378, 5.684, 6.952], [1.596, 0.399, 12.52], [2.713, 5.011, 15.464], [9.2, 2.47, 10.076], [0.58, 10.494, 11.233], [4.754, 1.205, 6.438], [3.985, 2.627, 6.775], [6.808, 1.461, 9.968], [0.757, 10.085, 13.655], [5.816, 10.239, 8.409], [1.142, 0.468, 6.221], [3.486, 5.753, 14.118], [9.658, 3.0, 8.66], [5.153, 9.39, 13.509], [2.437, 2.69, 6.227], [3.129, 10.65, 12.19], [10.167, 6.987, 8.407], [6.038, 4.493, 11.071], [4.814, 3.636, 10.514], [2.178, 3.497, 15.323], [7.506, 3.908, 5.313], [1.397, 8.1, 10.615], [5.607, 0.374, 9.914], [3.308, 9.922, 7.531], [1.311, 1.959, 12.803], [5.055, 7.336, 6.368], [0.593, 9.376, 10.042], [9.049, 7.48, 9.473], [6.378, 5.666, 10.02], [8.141, 3.303, 14.867], [9.501, 8.976, 9.991], [1.82, 3.324, 12.057], [1.452, 8.335, 6.627], [1.031, 9.946, 8.627], [2.835, 7.373, 10.311], [2.219, 2.924, 10.518], [5.306, 8.948, 6.145], [3.035, 6.077, 11.351], [5.425, 5.244, 12.418], [5.923, 6.235, 5.503], [10.247, 4.506, 8.813], [1.723, 9.815, 7.205], [6.281, 4.722, 6.074], [6.855, 5.044, 7.563], [4.933, 3.802, 6.146], [8.547, 2.899, 7.482], [9.44, 5.187, 6.409], [0.447, 2.175, 8.075], [0.943, 2.064, 6.506], [4.836, 10.209, 7.103], [4.252, 9.382, 12.084], [7.891, 2.107, 10.956], [8.684, 10.111, 14.416], [3.008, 7.064, 20.456], [1.299, 6.775, 24.422], [1.294, 9.217, 24.483], [10.048, 2.829, 24.06], [3.044, 6.824, 22.463], [4.794, 6.774, 24.42], [3.046, 1.576, 22.479], [3.044, 8.07, 24.052], [9.221, 9.845, 12.603], [8.44, 5.963, 16.14], [10.045, 9.549, 22.67], [10.644, 7.974, 18.479], [6.547, 2.829, 24.061], [3.521, 5.382, 16.804], [6.496, 1.787, 20.381], [1.42, 5.742, 20.769], [6.551, 6.964, 20.26], [6.542, 6.828, 22.462], [8.56, 10.033, 17.042], [1.298, 5.411, 22.945], [3.045, 4.294, 22.663], [8.296, 9.217, 24.485], [1.296, 3.973, 24.479], [6.008, 3.769, 16.36], [10.045, 8.072, 24.053], [3.164, 2.963, 18.339], [4.623, 5.716, 20.402], [4.848, 0.425, 20.856], [4.789, 2.941, 20.335], [6.427, 10.929, 18.781], [10.208, 6.94, 20.34], [4.796, 10.663, 22.961], [4.824, 8.21, 20.784], [10.048, 6.824, 22.466], [4.77, 9.556, 19.33], [8.297, 10.665, 22.963], [6.547, 4.299, 22.666], [8.297, 1.531, 24.438], [3.046, 2.826, 24.061], [1.296, 10.663, 22.962], [10.049, 4.295, 22.661], [8.299, 5.411, 22.942], [1.299, 1.53, 24.438], [4.794, 9.215, 24.481], [9.971, 1.63, 20.343], [4.797, 1.529, 24.436], [1.39, 0.441, 20.849], [9.417, 2.55, 18.469], [6.78, 2.982, 18.646], [10.462, 4.166, 16.566], [6.547, 9.553, 22.673], [8.299, 3.974, 24.476], [6.546, 1.58, 22.479], [6.545, 8.071, 24.052], [6.147, 0.646, 15.805], [10.217, 10.226, 15.909], [8.092, 10.867, 20.778], [4.795, 5.41, 22.944], [3.045, 9.549, 22.67], [8.279, 5.642, 20.862], [10.047, 1.576, 22.48], [8.41, 8.056, 20.216], [8.294, 6.776, 24.416], [6.181, 7.201, 15.166], [3.03, 1.858, 20.263], [9.9, 5.497, 18.886], [1.161, 2.657, 19.796], [4.795, 3.972, 24.477], [1.411, 9.64, 19.155], [8.097, 9.678, 19.045], [8.326, 4.27, 19.307], [10.239, 3.648, 14.506], [1.473, 7.595, 13.835], [3.279, 3.746, 12.636], [10.243, 6.492, 16.943], [1.318, 5.909, 15.291], [6.6, 9.192, 14.896], [8.404, 1.079, 12.072], [6.384, 8.387, 18.745], [1.287, 8.272, 20.696], [9.997, 10.424, 19.291], [8.294, 2.922, 20.772], [8.401, 5.788, 13.314], [6.747, 5.554, 18.812], [7.794, 8.375, 12.522], [4.856, 4.288, 18.385], [1.093, 10.694, 17.277], [3.085, 8.334, 12.936], [1.118, 2.559, 17.449], [7.368, 2.005, 16.632], [10.803, 8.305, 15.565], [6.832, 5.212, 14.929], [3.15, 10.853, 18.948], [7.261, 3.528, 11.497], [10.132, 7.827, 12.677]]}, "run_times": ["melt and quench of 2 cells with the learned potential PET-MAD, 64 runs (168 atoms): 2,114 to 5,692 s each on 4 vCPUs (AMD EPYC, Intel Xeon).", "r²SCAN relaxation, 128 runs (168 atoms): 595 to 18,327 s each on 16 vCPUs (AMD EPYC, Intel Xeon).", "HSE06 single point, 4 runs (168 atoms): 548 to 1,435 s each on 16 vCPUs (AMD EPYC, Intel Xeon)."]}